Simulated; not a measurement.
{"formula": "TbCu4In", "space_group": "F-43m", "property": "Bader charges", "method": {"name": "r²SCAN, with Bader's analysis of the density", "program": "our DFT code", "known_error": "In our tests on ten compounds of lanthanides with 4f in the core, our DFT code's charge on the lanthanide was 0.03 to 0.08 e higher than VASP's, and no other element's differed by more."}, "notes": ["A Bader charge is not an oxidation state: in a salt it's usually smaller, and in an alloy it also counts how the atoms share the space.", "Our own script averages the atoms' charges, and gives any maximum of the density on a bond between two like atoms of a non-metal or metalloid to those atoms.", "Electrons between the atoms, as in an electride, count as an atom's unless the density has a maximum there.", "The remaining notes are on the crystal's structure and ground state.", "Tb is calculated as trivalent, with its 4f electrons held in the core, so their moment and levels are left out. Its PAW file is pslibrary's, regenerated with an added f projector that was set by agreement with VASP."], "structure": {"cell": {"a": 7.178}, "sites": [["Tb", "4a", 0, 0, 0], ["Cu", "16e", 0.6245, 0.6245, 0.6245], ["In", "4c", 0.25, 0.25, 0.25]], "relaxed_in": "r²SCAN", "starting_structure": "a calculated one from the Materials Project"}, "values": {"mean_charges_e": {"Tb": 1.5, "Cu": -0.35, "In": -0.11}, "mean_basin_volumes_Å3": {"Tb": 15.8, "Cu": 14.1, "In": 20.2}}, "ground_state": {"method": "r²SCAN", "program": "our DFT code", "energy_above_hull_meV_per_atom": 0, "magnetic_order_without_4f_moments": "none"}, "run_times": {"this_property": ["Our DFT code, r²SCAN single point with Bader charges (6 atoms, 1,024 k-points): 22 s on 4 vCPUs (AMD EPYC)."]}}